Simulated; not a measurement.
{"formula": "K4La3BiO8", "space_group": "R-3m", "property": "effective masses", "method": {"name": "r²SCAN without spin–orbit coupling or phonons, as the bare bands' conductivity masses, averaged over each edge's carriers at 300 K", "program": "The DFT code and BoltzTraP2 26.3.1", "known_error": "Without spin–orbit coupling, masses in compounds of Tl, Pb, Bi, Po or At can be far off, and in our tests on two lead chalcogenides were about four times the measured ones or more."}, "notes": ["A carrier's mass is the harmonic mean over directions.", "The distance to the next band is the least at one k-point, among the states within 0.1 eV of the edge.", "Spin–orbit coupling on its heavy atoms can change the masses markedly.", "The calculated cell is nearly 4 copies of a smaller one. That folds the bands, so the next band can be the same one, brought from another wavevector.", "The remaining notes are on the crystal's structure and ground state.", "With spin–orbit coupling a gap in r²SCAN is usually too narrow, so it needn't be nearer the real one than the gap without."], "values": {"electron_mass_mₑ": 2.5, "electron_masses_by_direction_mₑ": {"in the ab plane": 2.9, "along c": 1.9}, "electron_density_of_states_mass_mₑ": 2.3, "effective_density_of_conduction_states_at_300_K_per_cm3": 8.9e+19, "distance_to_the_next_conduction_band_eV": 0.46, "hole_mass_mₑ": 2.1, "hole_masses_by_direction_mₑ": {"in the ab plane": 1.4, "along c": 17}, "hole_density_of_states_mass_mₑ": 8.3, "effective_density_of_valence_states_at_300_K_per_cm3": 6.1e+20, "distance_to_the_next_valence_band_eV": 0.71}, "structure": {"cell": {"a": 7.361, "c": 18.676}, "sites": [["K", "3a", 0, 0, 0], ["K", "9e", 0.5, 0, 0], ["La", "9d", 0.5, 0, 0.5], ["Bi", "3b", 0, 0, 0.5], ["O", "6c", 0, 0, 0.2308], ["O", "18h", 0.1671, 0.8329, 0.1009]], "relaxed_in": "r²SCAN", "starting_structure": "a calculated one from the Alexandria database"}, "ground_state": {"method": "r²SCAN", "program": "dft", "energy_above_hull_meV_per_atom": 28, "magnetic_order": "none"}, "notes_on_the_results": {"notes": ["The remaining notes are on the crystal's structure and ground state.", "Without spin–orbit coupling, a wide gap in r²SCAN of an oxide of Bi is typically within about 10% of the measured edge of absorption."]}, "run_times": {"this_property": ["r²SCAN single point with band energies, 3 runs (16 atoms, 3×3×3 k-mesh): from 7 s (bands at 1 k-point) to 17 s (bands at 32 k-points) on 4 vCPUs (Intel Xeon), summing to 39 s.", "r²SCAN single point with band energies, 4 runs (16 atoms, 3×3×3 k-mesh): from 18 s (bands at 256 k-points) to 33 s (bands at 320 k-points) on 16 vCPUs (Intel Xeon), summing to 99 s.", "BoltzTraP2, band interpolation and Boltzmann transport (16 atoms, 5 bands, 460 irreducible k-points): 11 s on 4 vCPUs (Intel Xeon).", "Together these used 30 vCPU-minutes."]}}